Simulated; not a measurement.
{"formula": "LaRh2Ir", "space_group": "R-3m", "property": "Bader charges", "method": {"name": "r²SCAN, with Bader's analysis of the density", "program": "our DFT code", "known_error": "In our tests on over 100 crystals, our DFT code's and VASP's mean charges of an element differed by 0.01 e in the median, and by about 0.3 e at most, in perchlorates, where our DFT code's match a calculation with all the electrons."}, "notes": ["Sites are numbered by element in the order of the structure's list, and are given only where an element's atoms differ by 0.05 e or more.", "A Bader charge is not an oxidation state: in a salt it's usually smaller, and in an alloy it also counts how the atoms share the space.", "Our own script averages the atoms' charges, and gives any maximum of the density on a bond between two like atoms of a non-metal or metalloid to those atoms.", "Electrons between the atoms, as in an electride, count as an atom's unless the density has a maximum there.", "The values leave out spin–orbit coupling."], "values": {"mean_charges_e": {"La": 1.5, "Rh": -0.44, "Ir": -0.62}, "charges_of_unlike_sites_e": {"La1": 1.59, "La2": 1.46, "Ir1": -0.95, "Ir2": -0.46}, "mean_basin_volumes_Å3": {"La": 19.6, "Rh": 17.3, "Ir": 18.9}}, "structure": {"cell": {"a": 5.352, "c": 26.501}, "sites": [["La", "3a", 0, 0, 0], ["La", "6c", 0, 0, 0.1384], ["Rh", "18h", 0.164, 0.836, 0.4136], ["Ir", "3b", 0, 0, 0.5], ["Ir", "6c", 0, 0, 0.3315]], "relaxed_in": "r²SCAN", "starting_structure": "a calculated one from the Alexandria database"}, "ground_state": {"method": "r²SCAN", "program": "our DFT code", "energy_above_hull_meV_per_atom": 50, "magnetic_order": "none"}, "run_times": {"this_property": ["Our DFT code, r²SCAN single point with Bader charges (12 atoms, 500 k-points): 63 s on 4 vCPUs (Intel Xeon)."]}}